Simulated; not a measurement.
{"film": "amorphous TiO₂", "guest": "Ca", "charge": "+2", "method": "Plane-wave PAW DFT in our DFT code, at Γ, in fixed periodic cells with one added atom of the guest. Many starts were proposed by a learned potential, and r²SCAN found every structure here, with a cutoff of 330 eV, coarse grids and a held total spin. Energies are single points at those structures, with a free spin and the program's search for lower electronic states, in r²SCAN, r²SCAN+rVV10 and PBEsol at 570 eV, and in HSE06 and DD-PBE0 at 510 eV. (The cutoffs are smooth, and the program's warnings quote their upper ends, 10% higher.) Another method may prefer another site, spin or path than r²SCAN's. DD-PBE0 is PBE0 with 1/ε∞ of exact exchange, here 0.18. A full shell with a wide gap was tested for a magnetic state only in r²SCAN. There is no spin–orbit coupling, and no thermal or zero-point term. A cell's highest filled and lowest empty Kohn–Sham levels are given where they lie at the guest, shifted for its images, which can put them outside the gap.", "cells": "The film is modelled by 6 periodic cells, with no surface, which were chosen from 8 for a low energy and a wide gap. First the learned potential PET-MAD-S 1.6 quenched them from the melt at a median rate of about 50 K/ps, with springs to keep hot anions from pairing. r²SCAN, in an earlier build of our DFT code, then aged each by keeping whichever of over 100 local disturbances lowered it, and r²SCAN+rVV10 relaxed it to zero stress. This record uses 3 of them.", "check_against_measurements": "This film and charge haven't been checked. In the method's main check, which it missed, singly charged ions' barriers in SiO₂ and As₂Se₃ were about a quarter too low. Six looser comparisons were from 56% too low to 31% too high, and four disputed or doubtful measurements were missed by factors of 2 to 9.", "known_errors": "Cells' barriers scatter by a median 21% of their mean. A missed chain leaves a barrier too high, and a missed site too low. Searched twice as hard from another seed, 11 barriers under 2.8 eV moved by a mean of 7% (37% at worst). Higher ones are usually too high: 11 moved by a mean of 12% (39% at worst), mostly downwards. The RPA, at r²SCAN's structures, differed from 113 full shells' barriers by a mean of 4%, and VASP's r²SCAN from 14 barriers by 1%. In cells four times as large, 9 barriers at charge +1 moved by a mean of 1.4%, and 3 other saddles weren't found again. Real films have rarer and deeper traps, and other defects, than a few small cells do.", "film_alone": {"atoms_in_a_cell": {"O": 72, "Ti": 36}, "density_g_per_cm3": 3.83, "r²SCAN_permittivity_at_Γ_as_a_median_of_three_cells": {"static": 33.0, "optical": 5.44}, "gap_at_Γ_eV": {"r²SCAN": 3.01, "r²SCAN+rVV10": 3.01, "PBEsol": 2.63, "HSE06": 4.2, "DD-PBE0": 4.3}}, "definitions": "A cell's barrier is the highest top on the lowest chain of hops found that takes the guest from its lowest site to a site at least 10 Å away, and counts from the lowest site. The search, in r²SCAN, pulled the guest from the low sites in many directions, ran elastic bands between some of them, converged the saddles that mattered, and relaxed to both sides of each. The other methods were run only at the first site and r²SCAN's one or two highest tops, so they can miss their own highest. It's that atom's own barrier, with no field and no other defect. The charge is the whole cell's, and the barrier has no correction for its images. The film's strain energy is that of its atoms as they stand, with the guest taken away, over the untouched film. Its lasting change compares the last site with the first, each emptied and relaxed. Two of the film's atoms count as bonded up to 0.33 Å over their covalent radii's sum, unless both are Si, Ge, B or P and they share two or more N, O or C neighbours. A bond is listed as broken or made only if their distance also changes by over 0.5 Å, and a metal's contacts with metals, Si or Ge aren't listed.", "this_charge's_mean_energy_over_the_stablest_at_mid-gap_eV": {"r²SCAN": 0.0, "HSE06": 0.0}, "mean_barrier_eV": {"r²SCAN": 3.45, "r²SCAN+rVV10": 3.47, "PBEsol": 3.14, "HSE06": 3.45, "DD-PBE0": 3.38}, "methods_spread_percent_of_r²SCAN's": 10, "methods_agree_on_the_cells'_order": true, "rates": {"about": "log₁₀ of the rate a second of such a move, from each method's mean barrier, with an assumed prefactor of 10¹³ a second, no field, and the film and the charge unchanged. An error of 0.2 eV is 1.5 powers of ten at 400 °C.", "100 °C": {"r²SCAN": -33.6, "r²SCAN+rVV10": -33.9, "PBEsol": -29.4, "HSE06": -33.6, "DD-PBE0": -32.7, "r²SCAN's_slowest_and_fastest_cells": [-37.1, -28.4]}, "400 °C": {"r²SCAN": -12.8, "r²SCAN+rVV10": -13.0, "PBEsol": -10.5, "HSE06": -12.8, "DD-PBE0": -12.3, "r²SCAN's_slowest_and_fastest_cells": [-14.8, -9.9]}}, "by_cell": {"cell 1": {"search": "8 paths that a learned potential proposed, 229 pulls and 11 bands met 104 sites and 30 converged saddles, in 8,800 force calls, of which the last 4,757 gained little or nothing.", "barrier_eV": {"r²SCAN": 3.71, "r²SCAN+rVV10": 3.73, "PBEsol": 3.4, "HSE06": 3.98, "DD-PBE0": 3.79}, "r²SCAN": {"lowest_site": {"film's_bonds_changed": {"broken": {"Ti–O": 3}, "made": {"Ti–O": 3}}, "neighbours_Å": "O 2.25, O 2.27, O 2.29, O 2.30, O 2.85, O 2.87", "guest's_Bader_charge_e": 1.66, "cell's_moment_μB": 0, "film's_strain_energy_eV": 1.29, "atoms_within_3.6_Å_of_the_guest_xyz": "O -0.69 -0.88 -1.95; O 0.44 -1.29 1.82; O -0.52 2.01 0.96; O 1.93 1.24 0.20; O -1.57 1.94 -1.39; O -2.79 0.43 0.50; O 2.69 -0.64 -1.55; O -2.01 -1.23 2.29; Ti 0.94 3.07 0.87; Ti -1.59 0.59 -2.89; Ti -2.33 2.41 0.34; O 0.70 0.86 3.20; O 0.03 1.53 -3.18; Ti -0.36 -0.78 3.42; O 0.74 3.32 -1.06"}, "highest_top": {"distance_from_the_lowest_site_Å": 5.3, "film's_bonds_changed_since_then": {"broken": {"Ti–O": 9}, "made": {"Ti–O": 12}}, "neighbours_Å": "O 2.19, O 2.23, O 2.24, O 2.30, O 2.39, O 2.82, O 3.01", "guest's_Bader_charge_e": 1.61, "cell's_moment_μB": 0, "film's_strain_energy_eV": 4.69, "atoms_within_3.6_Å_of_the_guest_xyz": "O 1.32 -1.26 1.22; O -1.62 0.46 -1.46; O 0.45 2.02 -0.87; O -1.99 -0.34 1.11; O 1.81 -0.42 -1.50; O -0.83 -2.66 0.41; O 2.82 1.00 0.30; Ti -3.06 0.25 -0.13; Ti -0.23 -2.28 2.14; Ti 2.96 -1.22 -0.16; Ti 2.31 1.82 -1.27; Ti -1.10 2.65 -1.58; O -0.54 2.59 2.21; O -2.66 2.23 -0.26; O 0.23 -0.87 3.40"}, "hops": [{"top_eV": 2.47, "neighbours_at_the_top_Å": "O 2.16, O 2.17, O 2.19, O 2.29, O 2.33, O 2.90", "next_site_eV": 1.5, "neighbours_there_Å": "O 2.22, O 2.25, O 2.31, O 2.31, O 2.44, O 2.45, O 2.58, O 2.76", "guest_moves_Å": 5.2, "film's_largest_move_Å": 2.0, "lesser_sites_passed": 7}, {"top_eV": 3.45, "neighbours_at_the_top_Å": "O 2.20, O 2.20, O 2.24, O 2.25, O 2.35, O 2.55", "next_site_eV": 0.68, "neighbours_there_Å": "O 2.25, O 2.29, O 2.35, O 2.46, O 2.49, O 2.50, O 2.51, O 2.95", "guest_moves_Å": 4.9, "film's_largest_move_Å": 2.1, "lesser_sites_passed": 4}, {"top_eV": 3.55, "neighbours_at_the_top_Å": "O 2.23, O 2.31, O 2.31, O 2.35, O 2.48, O 2.49, O 2.61, O 2.90", "next_site_eV": 2.55, "neighbours_there_Å": "O 2.23, O 2.33, O 2.34, O 2.37, O 2.48, O 2.57, O 2.64, O 2.96", "guest_moves_Å": 0.1, "film's_largest_move_Å": 2.9}, {"top_eV": 3.71, "neighbours_at_the_top_Å": "O 2.19, O 2.23, O 2.24, O 2.30, O 2.39, O 2.82, O 3.01", "next_site_eV": 1.06, "neighbours_there_Å": "O 2.20, O 2.31, O 2.35, O 2.36, O 2.39, O 2.43, O 2.56", "guest_moves_Å": 3.6, "film's_largest_move_Å": 2.3, "lesser_sites_passed": 2}, {"top_eV": 3.37, "neighbours_at_the_top_Å": "O 2.14, O 2.21, O 2.27, O 2.39, O 2.39, O 2.48", "next_site_eV": 0.57, "neighbours_there_Å": "O 2.21, O 2.25, O 2.39, O 2.45, O 2.50, O 2.57, O 2.60, O 2.69, O 2.75", "guest_moves_Å": 3.1, "film's_largest_move_Å": 2.7, "lesser_sites_passed": 1}, {"neighbours_at_the_top_Å": "O 2.14, O 2.29, O 2.34, O 2.41, O 2.58, O 2.80, Ti 2.92, O 2.93", "next_site_eV": 2.39, "neighbours_there_Å": "O 2.19, O 2.26, O 2.26, O 2.28, O 2.33, O 2.38, O 2.93", "guest_moves_Å": 5.7, "film's_largest_move_Å": 0.7, "lesser_sites_passed": 6}], "film's_bonds_changed_at_the_end": {"broken": {"Ti–O": 5}, "made": {"Ti–O": 6}}, "lasting_change_in_the_film_eV": 0.1}}, "cell 2": {"search": "5 paths that a learned potential proposed, 235 pulls and 15 bands met 78 sites and 19 converged saddles, in 8,443 force calls, of which the last 4,719 gained little or nothing.", "barrier_eV": {"r²SCAN": 3.06, "r²SCAN+rVV10": 3.1, "PBEsol": 2.86, "HSE06": 3.01, "DD-PBE0": 2.93}, "r²SCAN": {"lowest_site": {"film's_bonds_changed": {"broken": {"Ti–O": 2}, "made": {"Ti–O": 2}}, "neighbours_Å": "O 2.21, O 2.31, O 2.34, O 2.36, O 2.43, O 2.50, O 2.92, O 2.95", "guest's_Bader_charge_e": 1.63, "cell's_moment_μB": 0, "film's_strain_energy_eV": 1.5, "atoms_within_3.6_Å_of_the_guest_xyz": "O -0.38 -0.80 -2.02; O 0.12 2.30 -0.09; O 0.48 0.74 2.17; O 1.28 -1.98 0.15; O -1.59 -0.94 1.57; O 1.99 0.24 -1.49; O 2.81 -0.01 0.81; O -1.58 1.44 -2.03; Ti 0.02 2.67 1.64; O -1.19 -2.92 -0.58; Ti 1.19 -0.64 -2.96; O -1.79 1.87 1.98; Ti 2.93 -1.37 -0.62; Ti -1.46 0.21 3.01; Ti 2.31 0.39 2.62; Ti -1.31 -2.36 -2.36; Ti -0.64 3.10 -1.69"}, "highest_top": {"distance_from_the_lowest_site_Å": 3.6, "film's_bonds_changed_since_then": {"broken": {"Ti–O": 6}, "made": {"Ti–O": 4}}, "neighbours_Å": "O 2.13, O 2.15, O 2.21, O 2.45, O 2.48, O 2.54, O 2.62, O 2.99", "guest's_Bader_charge_e": 1.56, "cell's_moment_μB": 0, "film's_strain_energy_eV": 3.4, "atoms_within_3.6_Å_of_the_guest_xyz": "O 1.54 -1.43 -0.37; O -2.10 0.10 -0.44; O -0.44 2.17 -0.06; O -0.33 0.73 2.31; O -1.05 -2.23 0.31; O 1.54 1.25 -1.58; O 2.20 1.20 0.76; Ti 0.70 -2.85 0.48; O 0.33 -1.98 2.22; Ti 2.81 -0.70 0.85; Ti 1.37 2.65 -0.47; Ti -2.53 -1.67 -0.54; Ti -2.23 1.95 -0.90; Ti -0.71 2.42 1.83; O -0.42 0.00 -3.39; Ti 0.54 -0.71 3.41; O -1.13 2.41 -2.33"}, "hops": [{"top_eV": 1.5, "neighbours_at_the_top_Å": "O 2.21, O 2.26, O 2.27, O 2.42, O 2.58, O 2.76, O 2.82, O 2.90, O 2.99", "next_site_eV": 1.06, "neighbours_there_Å": "O 2.25, O 2.30, O 2.32, O 2.40, O 2.45, O 2.63, O 2.71, O 2.90", "guest_moves_Å": 2.9, "film's_largest_move_Å": 0.9, "lesser_sites_passed": 1}, {"top_eV": 2.98, "neighbours_at_the_top_Å": "O 2.27, O 2.32, O 2.33, O 2.36, O 2.39, O 2.42, O 2.51", "next_site_eV": 1.93, "neighbours_there_Å": "O 2.25, O 2.29, O 2.35, O 2.38, O 2.40, O 2.41, O 2.52, O 3.01", "guest_moves_Å": 0.8, "film's_largest_move_Å": 2.3, "lesser_sites_passed": 1}, {"top_eV": 3.06, "neighbours_at_the_top_Å": "O 2.13, O 2.15, O 2.21, O 2.45, O 2.48, O 2.54, O 2.62, O 2.99", "next_site_eV": 0.88, "neighbours_there_Å": "O 2.17, O 2.18, O 2.23, O 2.33, O 2.49, O 2.59, O 2.62, O 3.00", "guest_moves_Å": 3.7, "film's_largest_move_Å": 0.8, "lesser_sites_passed": 2}, {"top_eV": 2.01, "neighbours_at_the_top_Å": "O 2.22, O 2.25, O 2.28, O 2.35, O 2.74, O 2.81, O 2.90, O 2.94", "next_site_eV": 1.35, "neighbours_there_Å": "O 2.29, O 2.33, O 2.38, O 2.44, O 2.45, O 2.58, O 2.58, O 2.92", "guest_moves_Å": 3.1, "film's_largest_move_Å": 0.7}, {"top_eV": 2.79, "neighbours_at_the_top_Å": "O 2.29, O 2.34, O 2.39, O 2.45, O 2.46, O 2.57, O 2.61, O 2.78", "next_site_eV": 0.06, "neighbours_there_Å": "O 2.29, O 2.33, O 2.37, O 2.37, O 2.42, O 2.50, O 2.52, O 2.59", "guest_moves_Å": 3.3, "film's_largest_move_Å": 2.3, "lesser_sites_passed": 4}, {"top_eV": 2.72, "neighbours_at_the_top_Å": "O 2.14, O 2.16, O 2.22, O 2.30, O 2.37, O 2.93", "next_site_eV": 0.44, "neighbours_there_Å": "O 2.38, O 2.40, O 2.40, O 2.49, O 2.50, O 2.72", "guest_moves_Å": 4.3, "film's_largest_move_Å": 0.3}], "film's_bonds_changed_at_the_end": {"broken": {"Ti–O": 2}, "made": {"Ti–O": 1}}, "lasting_change_in_the_film_eV": -0.26}}, "cell 3": {"search": "6 paths that a learned potential proposed, 1032 pulls and 39 bands met 220 sites and 70 converged saddles, in 33,088 force calls, of which the last 9,719 gained little or nothing. It had gone on from a lower site that was found after it first ended.", "barrier_eV": {"r²SCAN+rVV10": 3.59, "PBEsol": 3.17, "HSE06": 3.38, "DD-PBE0": 3.43}, "r²SCAN": {"lowest_site": {"film's_bonds_changed": {"broken": {"Ti–O": 11}, "made": {"Ti–O": 12}}, "neighbours_Å": "O 2.31, O 2.38, O 2.40, O 2.44, O 2.44, O 2.50, O 2.77", "guest's_Bader_charge_e": 1.66, "cell's_moment_μB": 0, "film's_strain_energy_eV": 1.29, "atoms_within_3.6_Å_of_the_guest_xyz": "O 1.62 0.03 1.65; O 1.32 1.73 -0.97; O -1.45 -0.56 1.83; O -1.67 1.70 0.52; O 1.64 -1.68 -0.66; O -0.72 -1.42 -1.93; O -1.19 1.09 -2.25; O 1.19 0.02 -2.92; O 0.32 -2.26 2.20; O -3.15 -0.49 -0.51; Ti 1.08 -1.82 -2.45; Ti 0.42 1.90 -2.62; Ti -2.09 1.11 2.28; Ti -2.39 -0.27 -2.38; O -1.37 -3.18 -0.31"}, "highest_top": {"distance_from_the_lowest_site_Å": 9.7, "film's_bonds_changed_since_then": {"broken": {"Ti–O": 11}, "made": {"Ti–O": 12}}, "neighbours_Å": "O 2.16, O 2.21, O 2.40, O 2.60, O 2.73, O 2.88", "guest's_Bader_charge_e": 1.62, "cell's_moment_μB": 0, "film's_strain_energy_eV": 2.89, "atoms_within_3.6_Å_of_the_guest_xyz": "O -0.99 -1.90 -0.26; O -1.28 1.63 -0.76; O 1.58 0.20 1.80; O 2.57 0.09 -0.35; O 1.39 -2.32 0.45; Ti 2.14 1.70 0.69; O -2.81 -0.09 0.65; O 1.63 2.34 -1.01; Ti -0.44 -2.79 1.40; O -1.31 -1.64 2.43; Ti -3.05 0.75 -0.85; O -2.39 -0.41 -2.23; Ti 2.86 -1.26 1.17; Ti -1.71 -2.18 -1.90; O 1.23 0.30 -3.14"}, "hops": [{"top_eV": 2.34, "neighbours_at_the_top_Å": "O 2.10, O 2.10, O 2.17, O 2.50, O 2.76, O 2.95", "next_site_eV": 1.78, "neighbours_there_Å": "O 2.15, O 2.29, O 2.32, O 2.34, O 2.54, O 2.63, O 2.67, O 2.75", "guest_moves_Å": 2.7, "film's_largest_move_Å": 0.2}, {"top_eV": 3.12, "neighbours_at_the_top_Å": "O 2.15, O 2.24, O 2.27, O 2.31, O 2.49, O 2.63, O 2.70, O 3.01", "next_site_eV": 1.48, "neighbours_there_Å": "O 2.31, O 2.33, O 2.33, O 2.34, O 2.34, O 2.42, O 2.49", "guest_moves_Å": 5.3, "film's_largest_move_Å": 0.7, "lesser_sites_passed": 2}, {"top_eV": 2.66, "neighbours_at_the_top_Å": "O 2.20, O 2.23, O 2.28, O 2.30, O 2.31, O 2.42, O 3.00", "next_site_eV": 1.75, "neighbours_there_Å": "O 2.25, O 2.31, O 2.35, O 2.35, O 2.36, O 2.41, O 2.46", "guest_moves_Å": 0.1, "film's_largest_move_Å": 1.5, "lesser_sites_passed": 2}, {"top_eV": 2.22, "top_is": "the highest point of a pull or a band, as no saddle converged", "neighbours_at_the_top_Å": "O 2.20, O 2.23, O 2.31, O 2.37, O 2.39, O 2.42, O 2.85", "next_site_eV": 1.63, "neighbours_there_Å": "O 2.21, O 2.22, O 2.30, O 2.36, O 2.38, O 2.44, O 2.86", "guest_moves_Å": 1.6, "film's_largest_move_Å": 1.0, "lesser_sites_passed": 1}, {"top_eV": 2.68, "neighbours_at_the_top_Å": "O 2.27, O 2.29, O 2.33, O 2.41, O 2.51, O 2.56", "next_site_eV": 2.05, "neighbours_there_Å": "O 2.30, O 2.34, O 2.38, O 2.44, O 2.48, O 2.68, O 2.80", "guest_moves_Å": 1.6, "film's_largest_move_Å": 1.7}, {"neighbours_at_the_top_Å": "O 2.16, O 2.21, O 2.40, O 2.60, O 2.73, O 2.88", "next_site_eV": 2.82, "neighbours_there_Å": "O 2.24, O 2.28, O 2.29, O 2.43, O 2.44, O 2.79, O 2.83", "guest_moves_Å": 3.1, "film's_largest_move_Å": 0.3}], "film's_bonds_changed_at_the_end": {"broken": {"Ti–O": 12}, "made": {"Ti–O": 11}}, "lasting_change_in_the_film_eV": 0.91}}}, "doubts": ["Some of these results are doubtful; see the notes after them."], "notes_on_the_results": {"doubts": ["In cell 1 the guest leaves the film damaged, so a lower way probably exists, which may be a collective one.", "In cell 3 the guest leaves the film damaged, so a lower way probably exists, which may be a collective one."]}, "run_times": ["further relaxations at one charge, in r²SCAN at the searches' cutoff, in our DFT code, 3 runs (109 atoms): 806 to 2,714 s each on 8 vCPUs (AMD EPYC, Intel Xeon).", "a stretch of the search for hops, in r²SCAN at the searches' cutoff, in our DFT code, 10 runs (109 atoms): 705 to 8,845 s each on 16 vCPUs (AMD EPYC, AMD EPYC 9755, Intel Xeon, Intel Xeon 6975P-C).", "searches for saddles and their ends with a learned potential, and not DFT, 8 runs (109 atoms): 589 to 809 s each on one shared H100.", "saddles from proposed paths, in r²SCAN at the searches' cutoff, in our DFT code, 3 runs (109 atoms): 1,016 to 2,534 s each on 8 vCPUs (AMD EPYC, AMD EPYC 9755, Intel Xeon).", "single points in r²SCAN, with the search for lower states, in our DFT code, 13 runs (108 to 109 atoms): 127 to 672 s each on 8 vCPUs (AMD EPYC 9755).", "single points in r²SCAN, then r²SCAN+rVV10, then PBEsol, with the search for lower states, in our DFT code, 8 runs (109 atoms): 134 to 286 s each on 8 vCPUs (AMD EPYC 9755, Intel Xeon).", "single points in HSE06, then DD-PBE0, with the search for lower states, in our DFT code, 8 runs (109 atoms): 15 to 20 s each on one H100.", "relaxations of the film with the guest taken out, in r²SCAN at the searches' cutoff, in our DFT code, 4 runs (108 atoms): 178 to 452 s each on 4 vCPUs (AMD EPYC 9755).", "bands that could complete a lower chain, in r²SCAN at the searches' cutoff, in our DFT code, 3 runs (109 atoms): 15 to 42 s each on one H100.", "a stretch of the search for hops, in r²SCAN at the searches' cutoff, in our DFT code, 3 runs (109 atoms): 294 to 1,797 s each on one H100.", "saddles from proposed paths, in r²SCAN at the searches' cutoff, in our DFT code (109 atoms): 58 s on one H100."]}